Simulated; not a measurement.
{"formula": "Rb2SbO(OH)5", "space_group": "P-1", "property": "spin–orbit splittings at the band edges", "method": {"name": "r²SCAN with spin–orbit coupling", "program": "dft", "known_error": "In our tests on 11 semiconductors with no atom heavier than tellurium, r²SCAN's split-off energies were typically 5% under the measured ones (in Carrier and Wei, arXiv:cond-mat/0403409), while its gaps are usually too narrow, and its spin splittings have had only one test against measurement (Sakano et al., arXiv:1205.3005)."}, "notes": ["The bands, and so the gap, were made self-consistent with spin–orbit coupling, with no atom moved.", "The crystal has an inversion, which with time reversal keeps every level twofold, so no band's spins are split.", "Coordinates of k are in the reciprocal axes of the conventional cell.", "The remaining notes are on the crystal's structure and ground state.", "The gap in r²SCAN is typically 20 to 30% too narrow, by our tests."], "structure": {"cell": {"a": 5.353, "b": 6.808, "c": 9.348, "alpha": 84.45, "beta": 78.54, "gamma": 86.55}, "sites": [["Rb", "2i", 0.1665, 0.2301, 0.4164], ["Rb", "2i", 0.27, 0.693, 0.9251], ["Sb", "2i", 0.4687, 0.2311, 0.7256], ["O", "2i", 0.2215, 0.4502, 0.6739], ["O", "2i", 0.2292, 0.0198, 0.7046], ["O", "2i", 0.2535, 0.2485, 0.9256], ["O", "2i", 0.3143, 0.564, 0.2237], ["O", "2i", 0.3167, 0.9802, 0.1765], ["O", "2i", 0.3512, 0.7826, 0.4707], ["H", "2i", 0.1329, 0.5899, 0.2615], ["H", "2i", 0.1355, 0.9582, 0.2127], ["H", "2i", 0.3002, 0.9471, 0.618], ["H", "2i", 0.2987, 0.1416, 0.9941], ["H", "2i", 0.3009, 0.5484, 0.596]], "relaxed_in": "r²SCAN", "starting_structure": "a guess, made by putting other elements into another crystal's structure, and relaxing or resizing it with learned potentials"}, "values": {"r²SCAN_gap_without_the_coupling_eV": 3.85, "r²SCAN_gap_with_the_coupling_eV": 3.85, "valence_top_at": "near k = (0, 0.08, 0.5)", "conduction_bottom_at": "Γ", "valence_spin_splitting_meV": 0, "valence_spin_splitting_coefficient_α_eV_Å": 0, "conduction_spin_splitting_meV": 0, "conduction_spin_splitting_coefficient_α_eV_Å": 0}, "ground_state": {"method": "r²SCAN", "program": "dft", "energy_above_hull_meV_per_atom": 0, "magnetic_order": "none"}, "notes_on_the_results": {"notes": ["Without the coupling, neither edge is a threefold level that lies clear of the other bands, so no split-off energy is given."]}, "run_times": {"this_property": ["r²SCAN+SOC single point with band energies (28 atoms, 30 k-points, with a search for the band edges over many further k-points): 11 s on 16 vCPUs (AMD EPYC)."]}}